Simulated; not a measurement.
{"formula": "C12H11NO3S2", "space_group": "P-1", "property": "band gap", "method": {"name": "HSE06, without phonons or spin–orbit coupling, but for the values that name the coupling", "program": "dft", "known_error": ""}, "notes": ["HSE06's band edges were sought on its k-mesh, at points where the ground state's bands lie at or near their edges, and where its own levels pointed to a narrower gap. So a place that symmetry doesn't fix is usually taken from those bands, and is only rough.", "Coordinates of k are in the reciprocal axes of the conventional cell."], "values": {"band_gap_eV": 1.77, "gap_type": "indirect", "valence_top_at": "near k = (0.05, 0.29, −0.29)", "conduction_bottom_at": "Γ", "least_direct_gap_eV": 1.82, "least_direct_gap_at": "Γ", "band_gap_with_spin_orbit_eV": 1.78}, "structure": {"cell": {"a": 6.883, "b": 9.501, "c": 9.9, "alpha": 113.36, "beta": 100.55, "gamma": 99.7}, "sites": [["C", "2i", 0.0212, 0.2772, 0.2581], ["C", "2i", 0.2036, 0.9524, 0.3639], ["C", "2i", 0.2055, 0.6759, 0.9291], ["C", "2i", 0.21, 0.245, 0.779], ["C", "2i", 0.2205, 0.1907, 0.901], ["C", "2i", 0.3499, 0.832, 0.8108], ["C", "2i", 0.3841, 0.3317, 0.769], ["C", "2i", 0.396, 0.6959, 0.0184], ["C", "2i", 0.4128, 0.6237, 0.1239], ["C", "2i", 0.4294, 0.2152, -0.0038], ["C", "2i", 0.4541, 0.6593, 0.4657], ["C", "2i", 0.4518, 0.1518, 0.0985], ["H", "2i", 0.0289, 0.3311, 0.3795], ["H", "2i", 0.0477, 0.1601, 0.2272], ["H", "2i", 0.0674, 0.6074, 0.9352], ["H", "2i", 0.1332, 0.3499, 0.2313], ["H", "2i", 0.1328, 0.0489, 0.3738], ["H", "2i", 0.2774, 0.9239, 0.2718], ["H", "2i", 0.2979, 0.5899, 0.4], ["H", "2i", 0.3144, 0.9872, 0.4733], ["H", "2i", 0.3194, 0.0831, 0.1108], ["H", "2i", 0.4951, 0.6475, 0.5716], ["H", "2i", 0.4693, 0.7844, 0.4958], ["O", "2i", 0.0673, 0.1283, 0.9232], ["O", "2i", 0.2649, 0.5301, 0.124], ["O", "2i", 0.3164, 0.8909, 0.7212], ["N", "2i", 0.1828, 0.7415, 0.8318], ["S", "2i", 0.0196, 0.7825, 0.3469], ["S", "2i", 0.3598, 0.4078, 0.6345]], "relaxed_in": "r²SCAN+rVV10", "starting_structure": "a measured one from the Crystallography Open Database"}, "ground_state": {"method": "r²SCAN+rVV10", "program": "dft", "energy_above_hull_meV_per_atom": 232, "band_gap_eV": 1.13, "magnetic_order": "none"}, "notes_on_the_results": {"notes": ["At their nearest, the two edges' k-points lie 0.23 Å⁻¹ apart.", "The gap with spin–orbit coupling is HSE06's, plus the 0.01 eV that the coupling adds to the gap in r²SCAN on this structure.", "The remaining notes are on the crystal's structure and ground state.", "Its volume ends 5% smaller than in the measured structure from which it began. The calculation leaves out thermal and zero-point expansion."]}, "run_times": {"this_property": ["HSE06 single point with band energies (58 atoms, 16 k-points, bands at 5 k-points): 38 s on 32 vCPUs (Intel Xeon).", "r²SCAN single point, 2 runs (58 atoms): 6 s (36 k-points) and 29 s (80 k-points) on 16 vCPUs.", "r²SCAN single point with band energies, 4 runs (58 atoms, 36 k-points): from 8 s (bands at 31 k-points) to 20 s (bands at 15 k-points) on 16 vCPUs, summing to 59 s.", "r²SCAN+SOC single point with band energies (58 atoms, 36 k-points, with a search for the band edges over many further k-points): 18 s on 16 vCPUs (AMD EPYC).", "Together these used 50 vCPU-minutes.", "Of these, the runs added for a study of the band edges with spin–orbit coupling (methods run: r²SCAN, r²SCAN+SOC) used 30 vCPU-minutes.", "A calculation may also rest on runs that weren't added for it."]}}